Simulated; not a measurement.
{"formula": "NpOSe", "space_group": "P4/nmm", "property": "Bader charges", "method": {"name": "r²SCAN, with Bader's analysis of the density", "program": "our DFT code", "known_error": "In our tests on over 100 crystals, our DFT code's and VASP's mean charges of an element differed by 0.01 e in the median, and by about 0.3 e at most, in perchlorates, where our DFT code's match a calculation with all the electrons."}, "notes": ["A Bader charge is not an oxidation state: in a salt it's usually smaller, and in an alloy it also counts how the atoms share the space.", "Our own script averages the atoms' charges, and gives any maximum of the density on a bond between two like atoms of a non-metal or metalloid to those atoms.", "Electrons between the atoms, as in an electride, count as an atom's unless the density has a maximum there.", "The values leave out spin–orbit coupling.", "The remaining notes are on the crystal's structure and ground state.", "A partly filled 5f shell has several states in r²SCAN, and a calculation can end in one that is up to 0.1 eV per atom above the lowest, with another gap and another ranking of the magnetic orders.", "The ground state's moments on neptunium are the spins alone, without the orbital moments that spin–orbit coupling brings. The real moments on neptunium, and their order, may be quite different, or they may vanish.", "r²SCAN puts the filled 5f levels of neptunium too high and the empty ones too low, which can close a gap, and then makes its magnetic order unreliable.", "Without a U, r²SCAN can turn an insulating oxide or halide with moments into a metal.", "r²SCAN can give a metal moments that are too large, or that the real one lacks, and can choose the wrong order."], "caution": "The crystal's structure or ground state is in some doubt; see the notes after the results.", "values": {"mean_charges_e": {"Np": 2.23, "O": -1.26, "Se": -0.96}, "mean_basin_volumes_Å3": {"Np": 17.1, "O": 10.8, "Se": 25.3}}, "structure": {"origin_choice": 2, "cell": {"a": 3.887, "c": 7.033}, "sites": [["Np", "2c", 0.25, 0.25, 0.1836], ["O", "2a", 0.75, 0.25, 0], ["Se", "2c", 0.25, 0.25, 0.6341]], "relaxed_in": "r²SCAN", "starting_structure": "a measured one from the Crystallography Open Database"}, "ground_state": {"method": "r²SCAN", "program": "our DFT code", "energy_above_hull_meV_per_atom": 0, "magnetic_order": "ferromagnetic", "kind_of_order_is_decided_in_this_method": false}, "notes_on_the_results": {"notes": ["The remaining notes are on the crystal's structure and ground state.", "The magnetic order is undecided, since the lowest states are too close to rank with confidence.", "A distortion to a lower symmetry strains the crystal by up to 0.3% and shifts atoms by up to 0.02 Å, which is averaged out in the structure that is given."]}, "run_times": {"this_property": ["Our DFT code, r²SCAN single point with Bader charges (6 atoms, 810 k-points, spin-polarised): 3.5 min on 4 vCPUs (Intel Xeon)."]}}